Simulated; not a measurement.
{"formula": "VSe2", "space_group": "Fmm2", "property": "effective masses", "method": {"name": "r²SCAN+rVV10 without spin–orbit coupling or phonons, as the bare bands' conductivity masses, averaged over each edge's carriers at 300 K", "program": "The DFT code and BoltzTraP2 26.3.1", "known_error": "We have no test on magnets, whose masses depend strongly on the functional."}, "notes": ["The layers lie in the ac plane.", "A carrier's mass is the harmonic mean over directions.", "The distance to the next band is the least at one k-point, among the states within 0.1 eV of the edge.", "The moments are held in their order, which a real crystal may have lost at 300 K. Another order, even of nearly the same energy, can halve or double a heavy mass.", "Values are capped at 50 mₑ. A heavier mass is only rough, and the interpolation's noise can make it far too light.", "The remaining notes are on the crystal's structure and ground state.", "Without a U, the gap in r²SCAN+rVV10 of a compound with moments on an open d shell can be several times too narrow.", "r²SCAN+rVV10 can choose the wrong magnetic order, or give one to a crystal that really has none."], "caution": "Some of these results are doubtful; see the notes after them.", "structure": {"cell": {"a": 3.343, "b": 12.962, "c": 5.76}, "sites": [["V", "4a", 0, 0, 0], ["Se", "8c", 0, 0.122, 0.3338]], "relaxed_in": "r²SCAN+rVV10", "starting_structure": "a calculated one from the Alexandria database"}, "values": {"electron_mass_mₑ": 1.3, "electron_masses_by_direction_mₑ": {"along c": 0.77, "along a": 0.99, "along b": "over 50"}, "electron_mass_within_layers_mₑ": 0.87, "electron_density_of_states_mass_mₑ": 5.6, "effective_density_of_conduction_states_at_300_K_per_cm3": 3.4e+20, "distance_to_the_next_conduction_band_of_its_spin_eV": 0.28, "hole_mass_mₑ": 1.6, "hole_masses_by_direction_mₑ": {"along b": 1.3, "along a": 1.5, "along c": 2.5}, "hole_mass_within_layers_mₑ": 1.9, "hole_density_of_states_mass_mₑ": 1.9, "effective_density_of_valence_states_at_300_K_per_cm3": 6.6e+19, "distance_to_the_next_valence_band_of_its_spin_eV": 0.38}, "ground_state": {"method": "r²SCAN+rVV10", "program": "dft", "energy_above_hull_meV_per_atom": 10, "magnetic_order": "antiferromagnetic"}, "notes_on_the_results": {"notes": ["Electrons: 0.77 mₑ along c, 0.99 along a and 91 along b, with a harmonic mean of 1.29. Within the layers the mass runs from 0.77 mₑ along c to 0.99 along a, with a harmonic mean of 0.87. Their density-of-states mass, with all bands and valleys, is 5.64 mₑ. At the edge's own wavevector, the next band of its spin lies 0.72 eV higher. Among the states within 0.1 eV of the edge, that vertical distance falls to about 0.28 eV.", "The gap of these bands, 0.37 eV, is well under HSE06's, 0.70, but HSE06 can overstate the gaps of such compounds, so either may be the nearer.", "The real crystal may be a metal, without these band edges.", "The magnetic cell is twice as large as the crystal's primitive cell. That folds the bands, so the next band can be the same one, brought from another wavevector."]}, "run_times": {"this_property": ["r²SCAN+rVV10 single point with band energies, 6 runs (6 atoms, 384 k-points, spin-polarised): from 11 s (bands at 32 k-points) to 37 s (bands at 320 k-points) on 16 vCPUs (AMD EPYC), summing to 2.1 min.", "r²SCAN+rVV10 single point with band energies (6 atoms, 384 k-points, bands at 1 k-point, spin-polarised): 18 s on 4 vCPUs (AMD EPYC).", "BoltzTraP2, band interpolation and Boltzmann transport (6 atoms, 8 bands, 632 irreducible k-points): 37 s on 4 vCPUs (AMD EPYC).", "Together these used 38 vCPU-minutes."]}}